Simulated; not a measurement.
{"formula": "Li4Y3InS8", "space_group": "R-3m", "property": "effective masses", "method": {"name": "r²SCAN without spin–orbit coupling or phonons, as the bare bands' conductivity masses, averaged over each edge's carriers at 300 K", "program": "The DFT code and BoltzTraP2 26.3.1", "known_error": "In our tests against HSE06 with spin–orbit coupling, r²SCAN's mean masses were 8% off for the electrons of 12 semiconductors and 13% off for the holes of nine, which were mostly too light."}, "notes": ["A carrier's mass is the harmonic mean over directions.", "The distance to the next band is the least at one k-point, among the states within 0.1 eV of the edge.", "The calculated cell is nearly 4 copies of a smaller one. That folds the bands, so the next band can be the same one, brought from another wavevector.", "The remaining notes are on the crystal's structure and ground state.", "The gap in r²SCAN is typically 20 to 30% too narrow, by our tests."], "structure": {"cell": {"a": 7.731, "c": 18.578}, "sites": [["Li", "3a", 0, 0, 0], ["Li", "9e", 0.5, 0, 0], ["Y", "9d", 0.5, 0, 0.5], ["In", "3b", 0, 0, 0.5], ["S", "6c", 0, 0, 0.2498], ["S", "18h", 0.1628, 0.8372, 0.5831]], "relaxed_in": "r²SCAN", "starting_structure": "a calculated one from the Alexandria database"}, "values": {"electron_mass_mₑ": 0.36, "electron_masses_by_direction_mₑ": {"in the ab plane": 0.28, "along c": 0.86}, "electron_density_of_states_mass_mₑ": 0.39, "effective_density_of_conduction_states_at_300_K_per_cm3": 6e+18, "distance_to_the_next_conduction_band_eV": 1.02, "hole_mass_mₑ": 1.0, "hole_masses_by_direction_mₑ": {"in the ab plane": 2.3, "along c": 0.48}, "hole_density_of_states_mass_mₑ": 3.1, "effective_density_of_valence_states_at_300_K_per_cm3": 1.4e+20, "distance_to_the_next_valence_band_eV": 0.01}, "ground_state": {"method": "r²SCAN", "program": "dft", "energy_above_hull_meV_per_atom": 28, "magnetic_order": "none"}, "run_times": {"this_property": ["r²SCAN single point with band energies, 3 runs (16 atoms, 3×3×3 k-mesh): from 9 s (bands at 5 k-points) to 16 s (bands at 31 k-points) on 4 vCPUs (Intel Xeon), summing to 35 s.", "r²SCAN single point with band energies, 4 runs (16 atoms, 3×3×3 k-mesh): from 10 s (bands at 114 k-points) to 22 s (bands at 320 k-points) on 16 vCPUs (Intel Xeon), summing to 64 s.", "BoltzTraP2, band interpolation and Boltzmann transport (16 atoms, 6 bands, 220 irreducible k-points): 35 s on 4 vCPUs (AMD EPYC).", "Together these used 22 vCPU-minutes."]}}